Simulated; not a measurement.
{"formula": "CsAg2ZrCl8", "space_group": "P-1", "property": "Bader charges", "method": {"name": "r²SCAN+rVV10, with Bader's analysis of the density", "program": "our DFT code", "known_error": "In our tests on over 100 crystals, our DFT code's and VASP's mean charges of an element differed by 0.01 e in the median, and by about 0.3 e at most, in perchlorates, where our DFT code's match a calculation with all the electrons."}, "notes": ["Sites are numbered by element in the order of the structure's list, and are given only where an element's atoms differ by 0.05 e or more.", "A Bader charge is not an oxidation state: in a salt it's usually smaller, and in an alloy it also counts how the atoms share the space.", "Our own script averages the atoms' charges, and gives any maximum of the density on a bond between two like atoms of a non-metal or metalloid to those atoms.", "Electrons between the atoms, as in an electride, count as an atom's unless the density has a maximum there."], "caution": "The crystal's structure or ground state is in some doubt; see the notes after the results.", "values": {"mean_charges_e": {"Cs": 0.88, "Ag": 0.72, "Zr": 2.45, "Cl": -0.6}, "charges_of_unlike_sites_e": {"Cl1": -0.65, "Cl2": -0.44, "Cl3": -0.6, "Cl4": -0.68}, "mean_basin_volumes_Å3": {"Cs": 36.4, "Ag": 21.0, "Zr": 11.7, "Cl": 29.2}}, "structure": {"cell": {"a": 6.285, "b": 6.493, "c": 8.531, "alpha": 94.04, "beta": 107.59, "gamma": 99.56}, "sites": [["Cs", "1a", 0, 0, 0], ["Ag", "2i", 0.3433, 0.4513, 0.7773], ["Zr", "1f", 0.5, 0, 0.5], ["Cl", "2i", 0.1419, 0.7609, 0.3466], ["Cl", "2i", 0.2515, 0.5261, 0.032], ["Cl", "2i", 0.2902, 0.2946, 0.4871], ["Cl", "2i", 0.4237, 0.9129, 0.7608]], "relaxed_in": "r²SCAN+rVV10", "starting_structure": "a calculated one from the Alexandria database"}, "ground_state": {"method": "r²SCAN+rVV10", "program": "our DFT code", "energy_above_hull_meV_per_atom": 85, "magnetic_order": "none"}, "notes_on_the_results": {"notes": ["The remaining notes are on the crystal's structure and ground state.", "The crystal's relaxation moved far from the starting structure.", "Started from a learned potential's guess instead, DFT relaxes the crystal into another form, with space group P-1 and 28.15 Å³ per atom, which is 27 meV per atom lower, and which the energy above the hull doesn't count.", "The ground state's Fermi level lies about 0.3 eV below a gap of about 2.6 eV, with 1 hole between them for every 12 atoms.", "By the formula's charges, there are holes on its Ag or its anions, which r²SCAN+rVV10 may spread too far. So the real crystal may have moments or a gap, as most other salts with such holes do in our calculations."]}, "run_times": {"this_property": ["Our DFT code, r²SCAN+rVV10 single point with Bader charges (12 atoms, 280 k-points): 53 s on 16 vCPUs (Intel Xeon)."]}}